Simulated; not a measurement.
{"formula": "CaMg2In", "space_group": "F-43m", "property": "plasma frequency and Fermi velocity", "method": {"name": "r²SCAN", "program": "The DFT code and BoltzTraP2 26.3.1", "known_error": "In our tests on 28 metals, its plasma frequencies missed the measured ones by 13% in the median and were mostly too high, most of all in the magnets Fe and FeSn, at 1.7 and 2.6 times the measured."}, "notes": ["BoltzTraP2 interpolated the bands from 195 irreducible k-points. The sums over the Fermi surface are at 300 K, without spin–orbit coupling. The plasma frequency is Drude's, unscreened. All electrons are taken to have one mean free path λ, which isn't calculated. Correlations that make electrons heavier are left out."], "values": {"plasma_frequency_eV": 5.5, "rms_fermi_velocity_1e5_m_per_s": 9.97, "resistivity_times_mean_free_path_1e-16_ohm_m2": 16.2}, "structure": {"cell": {"a": 7.352}, "sites": [["Ca", "4a", 0, 0, 0], ["Mg", "4b", 0.5, 0.5, 0.5], ["Mg", "4c", 0.25, 0.25, 0.25], ["In", "4d", 0.75, 0.75, 0.75]], "relaxed_in": "r²SCAN", "starting_structure": "a calculated one from the Alexandria database"}, "ground_state": {"method": "r²SCAN", "program": "dft", "energy_above_hull_meV_per_atom": 52, "magnetic_order": "none"}, "notes_on_the_results": {"notes": ["On their own k-mesh, these sums have 0.29 states per eV and atom at the Fermi level.", "The remaining notes are on the crystal's structure and ground state.", "Another structure of this formula, one from Alexandria in space group Pmmn, lies 22 meV per atom below the crystal."]}, "run_times": {"this_property": ["r²SCAN single point with band energies, 5 runs (4 atoms, 432 k-points): from 5 s (bands at 35 k-points) to 35 s (bands at 320 k-points) on 4 vCPUs (Intel Xeon), summing to 1.9 min.", "BoltzTraP2, band interpolation and Boltzmann transport, 3 runs (4 atoms): from 5 s (1 band, 35 irreducible k-points) to 9 s (3 bands, 195 irreducible k-points) on 4 vCPUs (AMD EPYC), summing to 20 s.", "Together these used 8.8 vCPU-minutes."]}}